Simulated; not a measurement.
{"material": "Cu(111) on Mo₅Si₃(101) (W₅Si₃ structure)", "family": "metal films on silicides and a germanide", "design": {"metal": "Cu(111)", "substrate": "Mo5Si3(101)"}, "interface": "Cu(111) on Mo₅Si₃(101) (W₅Si₃ structure)", "metal_structure": "fcc", "model": "A clean film on a clean face, at 0 K. It is strained to a common cell with at least six of its atoms to a layer, and never to a smaller one or a multiple of that, even where the two lattices match, so it usually meets the face at many different sites. The work of adhesion is the work to part them, or twice the metal's surface energy if that is less. The contact angle follows from it by the Young–Dupré equation.", "method": "r²SCAN+rVV10 with PAW at 450 eV, in the DFT code. The learned potential PET-MAD searched for the face's reconstruction and the film's placing, and DFT relaxed the lowest that it found, with the ceramic's lower half held and the film's outer layers rigid. There is no dipole correction. The metal's surface energy is for the film's own strain, by r²SCAN+rVV10, with its own PAW datasets and a smooth cutoff centred on 450 eV. The crystal was strained in the plane as the film is, and its planes' spacing was relaxed. A slab of eight such planes, with one cell in the plane and so no room to reconstruct, was relaxed along its normal, and counted from that crystal. Left free, its planes had moved sideways by under 0.5 Å. With no strain that method gives 1.87 J/m², against 1.85 at 450 eV in the DFT code. Each material's crystal, the ceramic's surface energy and an insulator's band edges were calculated once beforehand, and aren't among this design's timed runs. The crystals and edges are from the DFT code, and a surface energy whose method isn't given above is from the DFT code.", "check_against_measurements": {"summary": "No measurement of wetting was found for these crystals, so the values are unchecked. On insulating oxides and halides, the same method's changes were 0.73 J/m² off, against 0.84 for predicting none.", "properties": {}}, "caution": "Some of these results are doubtful; see the notes after them.", "work_of_adhesion_J_per_m2": 3.46, "work_to_part_J_per_m2": 3.46, "work_to_part_before_sides_relax_J_per_m2": 4.19, "work_to_part_by_PET_MAD_J_per_m2": 2.92, "given_back_as_sides_relax_J_per_m2": {"film": 0.56, "ceramic": 0.17}, "contact_angle_degrees": 25, "metal_surface_energy_J_per_m2": 1.81, "ceramic_surface_energy_mean_of_both_faces_J_per_m2": 2.74, "first_layer_above_highest_ceramic_atom_angstrom": 1.81, "first_layer_to_nearest_ceramic_atom": {"Cu–Mo": {"least_angstrom": 2.47, "mean_angstrom": 2.74, "film_atoms": 21, "film_atoms_near_the_least": 17, "near_means_within_angstrom": 0.35}, "Cu–Si": {"least_angstrom": 2.29, "mean_angstrom": 2.87, "film_atoms": 21, "film_atoms_near_the_least": 9, "near_means_within_angstrom": 0.35}}, "in_the_top_angstrom_of_a_cell_of_the_bare_face": "4 Mo and 3 Si", "area_angstrom2": 103.9, "film_principal_strains": [-0.034, -0.0671], "angle_as_laid_between_film_shortest_in_plane_bond_and_face_shortest_repeat_degrees": 0.0, "k_mesh": [4, 2, 1], "crystals": ["Mo₅Si₃ is indexed in I4/mcm, with a = 9.626 Å, c = 4.884 Å, as DFT relaxed it. It started from the Crystallography Open Database's entry 1537674, which PET-MAD relaxed first."], "structure_relaxed_by_PET_MAD": {"cell_angstrom": [[7.231, 0.0, 0.0], [-1.649, 14.369, 0.0], [0.0, 0.0, 26.852]], "elements": ["Mo", "Mo", "Si", "Si", "Mo", "Mo", "Mo", "Mo", "Si", "Si", "Mo", "Mo", "Si", "Si", "Mo", "Mo", "Mo", "Mo", "Si", "Si", "Mo", "Mo", "Mo", "Mo", "Si", "Si", "Mo", "Mo", "Si", "Si", "Mo", "Mo", "Mo", "Mo", "Si", "Si", "Mo", "Mo", "Mo", "Mo", "Si", "Si", "Mo", "Mo", "Si", "Si", "Mo", "Mo", "Mo", "Mo", "Si", "Si", "Mo", "Mo", "Mo", "Mo", "Si", "Si", "Mo", "Mo", "Si", "Si", "Mo", "Mo", "Cu", "Cu", "Cu", "Cu", "Cu", "Cu", "Cu", "Cu", "Cu", "Cu", "Cu", "Cu", "Cu", "Cu", "Cu", "Cu", "Cu", "Cu", "Cu", "Cu", "Cu", "Cu", "Cu", "Cu", "Cu", "Cu", "Cu", "Cu", "Cu", "Cu", "Cu", "Cu", "Cu", "Cu", "Cu", "Cu", "Cu", "Cu", "Cu", "Cu", "Cu", "Cu", "Cu", "Cu", "Cu", "Cu", "Cu", "Cu", "Cu", "Cu", "Cu", "Cu", "Cu", "Cu", "Cu", "Cu", "Cu", "Cu", "Cu", "Cu", "Cu", "Cu", "Cu", "Cu", "Cu", "Cu", "Cu", "Cu", "Cu", "Cu", "Cu", "Cu", "Cu", "Cu", "Cu", "Cu", "Cu", "Cu", "Cu", "Cu", "Cu", "Cu", "Cu", "Cu"], "positions_angstrom": [[0.215, 2.797, 5.5], [-0.61, 9.981, 5.5], [3.582, 5.387, 5.701], [2.758, 12.571, 5.701], [5.658, 6.907, 6.023], [4.833, 14.091, 6.023], [1.06, 5.315, 5.846], [0.235, 12.499, 5.846], [5.086, 1.884, 5.702], [4.262, 9.068, 5.702], [2.802, 2.996, 6.24], [1.978, 10.18, 6.24], [1.584, 0.743, 6.118], [0.76, 7.928, 6.118], [5.663, 4.274, 6.687], [4.839, 11.458, 6.687], [3.82, 0.226, 7.247], [2.996, 7.41, 7.247], [0.738, 3.684, 7.829], [-0.086, 10.868, 7.829], [6.723, 1.484, 7.934], [5.898, 8.668, 7.934], [0.332, 6.184, 8.036], [-0.492, 13.368, 8.036], [4.383, 2.569, 8.097], [3.559, 9.754, 8.097], [2.993, 4.809, 8.265], [2.168, 11.994, 8.265], [4.981, 6.298, 8.513], [4.156, 13.482, 8.513], [2.007, 1.771, 8.852], [1.182, 8.956, 8.852], [5.89, 4.118, 9.502], [5.057, 11.312, 9.498], [2.089, 6.785, 9.857], [1.238, 13.973, 9.939], [4.899, 1.117, 10.17], [4.093, 8.3, 10.116], [-0.494, 6.908, 10.332], [-1.333, 14.088, 10.36], [3.533, 3.327, 10.315], [2.696, 10.515, 10.262], [1.188, 4.39, 10.367], [0.36, 11.606, 10.381], [-0.107, 2.196, 10.643], [-0.89, 9.399, 10.572], [4.072, 5.719, 11.017], [3.258, 12.92, 11.051], [2.202, 1.623, 11.629], [1.391, 8.815, 11.64], [6.3, 5.148, 12.133], [5.482, 12.33, 12.189], [5.028, 2.934, 12.343], [4.258, 10.1, 12.184], [6.854, 0.521, 12.763], [5.982, 7.765, 12.654], [2.768, 4.031, 12.698], [1.891, 11.258, 12.49], [1.42, 6.126, 12.368], [0.52, 13.38, 12.623], [4.258, 0.471, 12.781], [3.427, 7.681, 12.676], [0.375, 3.144, 12.978], [-0.385, 10.309, 12.959], [6.822, 13.964, 15.016], [4.074, 26.24, 14.902], [6.743, 18.135, 15.259], [5.628, 16.051, 15.162], [4.424, 13.924, 15.202], [9.074, 26.658, 13.763], [6.616, 22.215, 14.29], [5.421, 20.08, 14.406], [4.263, 18.152, 15.043], [3.227, 16.012, 14.834], [9.241, 13.97, 15.019], [6.637, 26.18, 14.926], [5.577, 24.101, 15.342], [4.358, 21.987, 15.269], [2.892, 20.022, 13.756], [9.133, 18.064, 14.936], [7.946, 15.996, 14.295], [3.205, 24.05, 14.724], [9.197, 22.056, 14.992], [7.884, 20.136, 14.911], [7.986, 24.156, 14.186], [7.984, 14.731, 17.094], [5.219, 27.007, 17.101], [7.843, 18.889, 17.225], [6.716, 16.784, 17.25], [5.583, 14.701, 17.221], [2.779, 26.977, 17.224], [7.676, 23.044, 16.616], [6.48, 20.943, 16.714], [5.405, 18.891, 17.169], [4.286, 16.801, 17.154], [3.16, 14.746, 17.158], [7.636, 27.047, 17.146], [6.57, 25.004, 17.276], [5.318, 22.921, 17.339], [4.092, 20.884, 17.279], [2.981, 18.862, 17.078], [9.102, 16.778, 17.003], [4.034, 24.98, 17.116], [2.815, 23.023, 17.132], [8.896, 20.961, 17.169], [8.867, 25.179, 16.178], [9.184, 15.411, 19.297], [8.042, 13.358, 19.297], [9.057, 19.516, 19.297], [7.916, 17.464, 19.297], [6.774, 15.411, 19.297], [5.632, 13.358, 19.297], [8.931, 23.622, 19.297], [7.789, 21.569, 19.297], [6.647, 19.516, 19.297], [5.505, 17.464, 19.297], [4.363, 15.411, 19.297], [3.221, 13.358, 19.297], [7.662, 25.674, 19.297], [6.52, 23.622, 19.297], [5.378, 21.569, 19.297], [4.236, 19.516, 19.297], [3.095, 17.464, 19.297], [5.252, 25.674, 19.297], [4.11, 23.622, 19.297], [2.968, 21.569, 19.297], [2.841, 25.674, 19.297], [6.816, 14.043, 21.352], [4.025, 26.358, 21.352], [6.689, 18.148, 21.352], [5.547, 16.095, 21.352], [4.406, 14.043, 21.352], [8.846, 26.358, 21.352], [6.562, 22.253, 21.352], [5.421, 20.2, 21.352], [4.279, 18.148, 21.352], [3.137, 16.095, 21.352], [9.226, 14.043, 21.352], [6.436, 26.358, 21.352], [5.294, 24.306, 21.352], [4.152, 22.253, 21.352], [3.01, 20.2, 21.352], [9.1, 18.148, 21.352], [7.958, 16.095, 21.352], [2.883, 24.306, 21.352], [8.973, 22.253, 21.352], [7.831, 20.2, 21.352], [7.704, 24.306, 21.352]]}, "structure_relaxed_by_DFT": {"cell_angstrom": [[7.231, 0.0, 0.0], [-1.649, 14.369, 0.0], [0.0, 0.0, 26.852]], "elements": ["Mo", "Mo", "Si", "Si", "Mo", "Mo", "Mo", "Mo", "Si", "Si", "Mo", "Mo", "Si", "Si", "Mo", "Mo", "Mo", "Mo", "Si", "Si", "Mo", "Mo", "Mo", "Mo", "Si", "Si", "Mo", "Mo", "Si", "Si", "Mo", "Mo", "Mo", "Mo", "Si", "Si", "Mo", "Mo", "Mo", "Mo", "Si", "Si", "Mo", "Mo", "Si", "Si", "Mo", "Mo", "Mo", "Mo", "Si", "Si", "Mo", "Mo", "Mo", "Mo", "Si", "Si", "Mo", "Mo", "Si", "Si", "Mo", "Mo", "Cu", "Cu", "Cu", "Cu", "Cu", "Cu", "Cu", "Cu", "Cu", "Cu", "Cu", "Cu", "Cu", "Cu", "Cu", "Cu", "Cu", "Cu", "Cu", "Cu", "Cu", "Cu", "Cu", "Cu", "Cu", "Cu", "Cu", "Cu", "Cu", "Cu", "Cu", "Cu", "Cu", "Cu", "Cu", "Cu", "Cu", "Cu", "Cu", "Cu", "Cu", "Cu", "Cu", "Cu", "Cu", "Cu", "Cu", "Cu", "Cu", "Cu", "Cu", "Cu", "Cu", "Cu", "Cu", "Cu", "Cu", "Cu", "Cu", "Cu", "Cu", "Cu", "Cu", "Cu", "Cu", "Cu", "Cu", "Cu", "Cu", "Cu", "Cu", "Cu", "Cu", "Cu", "Cu", "Cu", "Cu", "Cu", "Cu", "Cu", "Cu", "Cu", "Cu", "Cu"], "positions_angstrom": [[0.215, 2.797, 5.5], [-0.61, 9.981, 5.5], [3.582, 5.387, 5.701], [2.758, 12.571, 5.701], [5.658, 6.907, 6.023], [4.833, 14.091, 6.023], [1.06, 5.315, 5.846], [0.235, 12.499, 5.846], [5.086, 1.884, 5.702], [4.262, 9.068, 5.702], [2.802, 2.996, 6.24], [1.978, 10.18, 6.24], [1.584, 0.743, 6.118], [0.76, 7.928, 6.118], [5.663, 4.274, 6.687], [4.839, 11.458, 6.687], [3.82, 0.226, 7.247], [2.996, 7.41, 7.247], [0.738, 3.684, 7.829], [-0.086, 10.868, 7.829], [6.723, 1.484, 7.934], [5.898, 8.668, 7.934], [0.332, 6.184, 8.036], [-0.492, 13.368, 8.036], [4.383, 2.569, 8.097], [3.559, 9.754, 8.097], [2.993, 4.809, 8.265], [2.168, 11.994, 8.265], [4.981, 6.298, 8.513], [4.156, 13.482, 8.513], [2.007, 1.771, 8.852], [1.182, 8.956, 8.852], [5.884, 4.107, 9.533], [5.052, 11.314, 9.522], [2.062, 6.774, 9.842], [1.214, 13.963, 9.911], [4.877, 1.088, 10.151], [4.064, 8.269, 10.107], [-0.493, 6.901, 10.335], [-1.335, 14.076, 10.362], [3.514, 3.307, 10.309], [2.676, 10.501, 10.258], [1.163, 4.363, 10.372], [0.336, 11.59, 10.379], [-0.136, 2.175, 10.624], [-0.919, 9.385, 10.57], [4.039, 5.691, 11.017], [3.234, 12.9, 11.054], [2.18, 1.609, 11.619], [1.376, 8.795, 11.642], [6.305, 5.168, 12.117], [5.469, 12.343, 12.229], [5.034, 2.954, 12.33], [4.255, 10.132, 12.164], [6.82, 0.531, 12.735], [5.964, 7.761, 12.654], [2.759, 3.996, 12.696], [1.881, 11.235, 12.477], [1.451, 6.112, 12.364], [0.536, 13.379, 12.558], [4.254, 0.48, 12.777], [3.426, 7.704, 12.662], [0.354, 3.164, 12.94], [-0.404, 10.321, 12.932], [6.807, 13.963, 14.952], [4.049, 26.246, 14.852], [6.729, 18.14, 15.217], [5.627, 16.053, 15.126], [4.409, 13.934, 15.175], [9.038, 26.66, 13.769], [6.618, 22.209, 14.279], [5.408, 20.081, 14.384], [4.249, 18.158, 15.013], [3.224, 16.025, 14.808], [9.22, 13.983, 14.995], [6.625, 26.189, 14.869], [5.571, 24.105, 15.304], [4.372, 21.994, 15.245], [2.861, 20.016, 13.72], [9.128, 18.085, 14.922], [7.946, 16.019, 14.267], [3.199, 24.044, 14.679], [9.221, 22.038, 14.967], [7.86, 20.154, 14.941], [7.98, 24.134, 14.16], [7.974, 14.726, 17.065], [5.214, 27.006, 17.052], [7.843, 18.884, 17.192], [6.715, 16.784, 17.212], [5.577, 14.701, 17.185], [2.775, 26.983, 17.195], [7.668, 23.047, 16.552], [6.486, 20.949, 16.787], [5.404, 18.883, 17.136], [4.284, 16.795, 17.126], [3.151, 14.747, 17.134], [7.634, 27.043, 17.111], [6.565, 25.004, 17.24], [5.304, 22.935, 17.308], [4.089, 20.886, 17.247], [2.98, 18.86, 17.07], [9.096, 16.772, 16.963], [4.026, 24.986, 17.081], [2.805, 23.031, 17.105], [8.901, 20.961, 17.153], [8.867, 25.19, 16.131], [9.186, 15.407, 19.255], [8.044, 13.354, 19.255], [9.059, 19.512, 19.255], [7.917, 17.459, 19.255], [6.775, 15.407, 19.255], [5.633, 13.354, 19.255], [8.932, 23.617, 19.255], [7.79, 21.565, 19.255], [6.648, 19.512, 19.255], [5.506, 17.459, 19.255], [4.365, 15.407, 19.255], [3.223, 13.354, 19.255], [7.663, 25.67, 19.255], [6.522, 23.617, 19.255], [5.38, 21.565, 19.255], [4.238, 19.512, 19.255], [3.096, 17.459, 19.255], [5.253, 25.67, 19.255], [4.111, 23.617, 19.255], [2.969, 21.565, 19.255], [2.842, 25.67, 19.255], [6.817, 14.038, 21.311], [4.027, 26.354, 21.311], [6.691, 18.144, 21.311], [5.549, 16.091, 21.311], [4.407, 14.038, 21.311], [8.848, 26.354, 21.311], [6.564, 22.249, 21.311], [5.422, 20.196, 21.311], [4.28, 18.144, 21.311], [3.138, 16.091, 21.311], [9.228, 14.038, 21.311], [6.437, 26.354, 21.311], [5.295, 24.302, 21.311], [4.153, 22.249, 21.311], [3.012, 20.196, 21.311], [9.101, 18.144, 21.311], [7.959, 16.091, 21.311], [2.885, 24.302, 21.311], [8.974, 22.249, 21.311], [7.832, 20.196, 21.311], [7.706, 24.302, 21.311]]}, "notes_on_the_results": {"warnings": ["The first layer has been pulled out of shape. For 1 of its 21 Cu, the nearest atom of the film's other layers is 3.55 Å away, against 2.47 Å as it was laid. Parting the film just behind that layer wasn't calculated.", "To fit the cell, the film's area is reduced by over 5%. The metal's surface energy is that strained film's. The comparison with measurements used unstrained ones, so it doesn't test this one.", "The work to part, the contact angle and any cap on the work of adhesion are the strained film's too. A thick film or a drop would shed the strain, and its values would need a less strained cell.", "In every placing that PET-MAD tried, some atom left its layer, so this interface is not abrupt."]}, "run_times": ["search of a film's placings with PET-MAD (148 atoms): 112 s on 16 vCPUs (Intel Xeon).", "r²SCAN+rVV10 relaxation of a slab, 5 runs (64 to 148 atoms): 93 to 1,614 s each on 16 vCPUs (AMD EPYC).", "r²SCAN+rVV10 relaxation of a metal's crystal and slab, 4 runs (8 atoms): 21 to 47 s each on 16 vCPUs (AMD EPYC, Intel Xeon)."]}